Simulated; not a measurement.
{"formula": "Ba2Au3Sn4Sb", "space_group": "P-4m2", "property": "Mössbauer parameters", "of": {"nucleus": "197Au"}, "method": {"name": "r²SCAN", "program": "dft", "known_error": "Those of linear gold(I) were 11 to 38% too small, and those of square-planar gold(III) up to 1.9 mm/s off, most of all where the measured one is near zero."}, "notes": ["Spin–orbit coupling is left out, which can move the gradients at and beside Au, Sn and Sb. In our tests it moved some heavy elements' by next to nothing, and Bi's in Bi₂Se₃ by over half.", "The line was fitted to shifts from −1.47 to +2.45 mm/s, so one outside that range may be further off.", "The remaining notes are on the crystal's structure and ground state.", "r²SCAN puts grey tin, the reference for Sn, about 0.1 eV per atom too far below white tin, the metal (against the real difference in Mehl et al., arXiv:2010.07168). So a metal's formation energy can be about 0.1 eV too high for each Sn atom, as our fit to measured intermetallics also finds, with a wide scatter. That changes its energy above the hull only where elemental Sn is a competing phase."], "caution": "Some of these results are doubtful; see the notes after them.", "values": {"sites": {"Au1": {"isomer_shift_mm_per_s": null, "quadrupole_splitting_mm_per_s": -1.46, "Vzz_1e21_V_per_m2": -13.8, "asymmetry": 0, "Vzz_axis": "along c"}, "Au2": {"isomer_shift_mm_per_s": null, "quadrupole_splitting_mm_per_s": -0.07, "Vzz_1e21_V_per_m2": -0.7, "asymmetry": 0.15, "Vzz_axis": "along c (towards a neighbouring Sn)"}}}, "structure": {"cell": {"a": 4.996, "c": 11.101}, "sites": [["Ba", "2g", 0, 0.5, 0.2514], ["Au", "1a", 0, 0, 0], ["Au", "2g", 0, 0.5, 0.6185], ["Sn", "1c", 0.5, 0.5, 0.5], ["Sn", "1d", 0, 0, 0.5], ["Sn", "2g", 0, 0.5, 0.8633], ["Sb", "1b", 0.5, 0.5, 0]], "relaxed_in": "r²SCAN", "starting_structure": "a calculated one from the Alexandria database"}, "ground_state": {"method": "r²SCAN", "program": "dft", "energy_above_hull_meV_per_atom": 75, "magnetic_order": "none"}, "notes_on_the_results": {"notes": ["The parameters are for atoms at rest. Velocities are for the γ ray of 77.3 keV. The splitting has the sign of eQVzz, for the ground level's tabulated quadrupole moment Q of +547 mb (Stone, IAEA, INDC(NDS)-0833, 2021). A site's number counts its element's sites in the structure's order.", "At Au1 the isomer shift comes out as +3.40 mm/s.", "At Au2 the isomer shift comes out as +3.07 mm/s.", "At Au2, a coarser mesh of k-points changes the quadrupole splitting by 0.01 mm/s.", "By Löwdin's projections in the DFT code, Au1's d orbitals hold 9.70 electrons, and dxy + dx²−y² − (dxz + dyz)/2 − dz² is 0.00, with z along the axis of Vzz; Au2's d orbitals hold 9.61 electrons, and dxy + dx²−y² − (dxz + dyz)/2 − dz² is −0.01, with z along the axis of Vzz. These counts move charge from anions to cations, so they compare only between sites with like neighbours, and to about 0.03 electron. A positive imbalance makes Vzz more positive, but uneven p orbitals, which aren't counted, often outweigh it.", "The isomer shift is against a source in Pt, from the density at the nucleus by a straight line that is fitted to the measured shifts of 12 sites. It misses those by nearly a fifth of their range, so the shift isn't given as a value."]}, "run_times": {"this_property": ["r²SCAN single point with electric field gradients (10 atoms, 1,440 k-points): 4.5 min on 4 vCPUs (Intel Xeon).", "r²SCAN single point with electric field gradients on a coarser k-mesh as a check (10 atoms, 648 k-points): 1.7 min on 4 vCPUs (Intel Xeon).", "r²SCAN single point (10 atoms, 294 k-points): 86 s on 4 vCPUs (Intel Xeon).", "Together these used 31 vCPU-minutes."]}}